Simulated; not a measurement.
{"formula": "In(TeO3)Br", "space_group": "P2_1/c", "property": "band gap under pressure", "method": {"name": "r²SCAN+rVV10, from cells of slightly less and more volume with the shape and atoms relaxed, at 0 K", "program": "dft", "known_error": "In our tests of r²SCAN on nine mostly stiff crystals without moments, the gap's dE/d ln V was on average 1.0 eV from the measured one and its dE/dP 7 meV per GPa, though a soft crystal's error per GPa can be many times that."}, "notes": ["Its molecules, chains or layers are only weakly bound to one another, so the modulus, and any slope per GPa, is rough.", "The slopes leave out spin–orbit coupling, which can change them.", "The remaining notes are on the crystal's structure and ground state.", "The gap in r²SCAN+rVV10 is typically 20 to 30% too narrow, by our tests."], "caution": "Some of these results are doubtful; see the notes after them.", "values": {"gap_slope_with_pressure_meV_per_GPa": -5.8, "gap_slope_with_log_volume_eV": 0.22, "least_direct_gap_slope_with_log_volume_eV": 0.96, "hydrostatic_bulk_modulus_GPa": 38.0}, "structure": {"cell": {"a": 8.557, "b": 6.874, "c": 7.219, "beta": 103.05}, "sites": [["In", "4e", 0.1714, 0.2496, 0.2963], ["Te", "4e", 0.196, 0.7281, 0.5526], ["Br", "4e", 0.414, 0.2081, 0.6127], ["O", "4e", 0.0298, 0.2141, 0.5083], ["O", "4e", 0.1733, 0.5552, 0.7498], ["O", "4e", 0.176, 0.5544, 0.3444]], "relaxed_in": "r²SCAN+rVV10", "starting_structure": "a calculated one from the Materials Project"}, "ground_state": {"method": "r²SCAN+rVV10", "program": "dft", "energy_above_hull_meV_per_atom": 0, "band_gap_eV": 3.44, "band_gap_with_spin_orbit_eV": 3.35, "magnetic_order": "none"}, "notes_on_the_results": {"notes": ["With 2% less and more volume (steps of 0.02 in ln V), and the shape and atoms relaxed, the pressure changes by +0.85 and −0.67 GPa, which is a bulk modulus of 38.0 GPa. Each 1% of volume changes a by 0.62%, b by 0.23% and c by 0.15%, and the angles too.", "The r²SCAN+rVV10 gap changes by −4 meV when squeezed and by +5 meV when stretched, so dE/d ln V is 0.22 eV and dE/dP is −5.8 meV per GPa.", "The least direct gap changes by −18 meV when squeezed and by +20 meV when stretched, so its dE/d ln V is 0.96 eV and its dE/dP is −25.2 meV per GPa.", "A slope of under 1 eV in the volume is within the method's error, so even its sign is unsure."]}, "run_times": {"this_property": ["r²SCAN+rVV10 relaxation in a fixed cell, 9 runs (24 atoms, 90 k-points): from 17 s (1 step) to 38 s (5 steps) on 16 vCPUs (AMD EPYC), summing to 4.6 min.", "r²SCAN+rVV10 single point with band energies, 3 runs (24 atoms, 24 k-points): from 11 s (bands at 34 k-points) to 12 s (bands at 36 k-points) on 16 vCPUs (AMD EPYC), summing to 35 s.", "Together these used 82 vCPU-minutes."]}}